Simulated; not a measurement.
{"formula": "Ti2NiRuSb2", "space_group": "I-42d", "property": "band gap under pressure", "method": {"name": "r²SCAN, from cells of slightly less and more volume with the shape and atoms relaxed, at 0 K", "program": "dft", "known_error": "In our tests of r²SCAN on nine mostly stiff crystals without moments, the gap's dE/d ln V was on average 1.0 eV from the measured one and its dE/dP 7 meV per GPa, though a soft crystal's error per GPa can be many times that."}, "notes": ["The slopes leave out spin–orbit coupling, which can change them."], "caution": "Some of these results are doubtful; see the notes after them.", "values": {"gap_slope_with_pressure_meV_per_GPa": -1.9, "gap_slope_with_log_volume_eV": 0.28, "least_direct_gap_slope_with_log_volume_eV": 0.15, "hydrostatic_bulk_modulus_GPa": 148}, "structure": {"cell": {"a": 6.019, "c": 12.003}, "sites": [["Ti", "8d", 0.2546, 0.25, 0.125], ["Ni", "4a", 0, 0, 0], ["Ru", "4b", 0, 0, 0.5], ["Sb", "8d", 0.7622, 0.25, 0.125]], "relaxed_in": "r²SCAN", "starting_structure": "a calculated one from the Open Quantum Materials Database"}, "ground_state": {"method": "r²SCAN", "program": "dft", "energy_above_hull_meV_per_atom": 0, "band_gap_eV": 0.48, "band_gap_with_spin_orbit_eV": 0.47, "magnetic_order": "none"}, "notes_on_the_results": {"notes": ["With 2% less and more volume (steps of 0.02 in ln V), and the shape and atoms relaxed, the pressure changes by +3.10 and −2.83 GPa, which is a bulk modulus of 148 GPa. Each 1% of volume changes a by 0.33% and c by 0.34%.", "The r²SCAN gap changes by −6 meV when squeezed and by +5 meV when stretched, so dE/d ln V is 0.28 eV and dE/dP is −1.9 meV per GPa.", "The least direct gap changes by −4 meV when squeezed and by +3 meV when stretched, so its dE/d ln V is 0.15 eV and its dE/dP is −1.0 meV per GPa.", "A slope of under 1 eV in the volume is within the method's error, so even its sign is unsure.", "The remaining notes are on the crystal's structure and ground state.", "Without spin–orbit coupling, a narrow gap in r²SCAN of a compound of Sb, Te, Hg or Tl can be too wide as well as too narrow."]}, "run_times": {"this_property": ["r²SCAN relaxation in a fixed cell, 5 runs (12 atoms, 200 k-points): from 13 s (1 step) to 20 s (3 steps) on 16 vCPUs (AMD EPYC), summing to 78 s.", "r²SCAN single point with band energies, 3 runs (12 atoms): from 25 s (147 k-points, bands at 38 k-points) to 44 s (5×5×5 k-mesh, bands at 38 k-points) on 4 vCPUs (AMD EPYC), summing to 1.9 min.", "Together these used 28 vCPU-minutes."]}}